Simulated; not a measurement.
{"formula": "BaSr2AlO4F", "space_group": "I4/mcm", "property": "point defect", "of": {"defect": "Ba vacancy"}, "method": {"name": "r²SCAN supercell at one k-point, searched from several starting structures in PBEsol, corrected for its size, and set against HSE06's band edges", "program": "VASP 6.6.1, with our DFT code for the band edges and the permittivity, and pydefect 0.10.1 for the correction", "known_error": "This sort of defect wasn't checked systematically, but donors' levels deeper than 0.1 eV were 0.4 eV from measured ones on average, and anion vacancies' 0.6 eV, and localised holes were up to 0.8 eV too deep; formation energies were 0.5 eV off for Schottky and Frenkel pairs, nearly all in halides, and a like calculation of neutral oxygen vacancies was 0.8 eV off."}, "notes": ["Charges from +2 to −2 were calculated, in a supercell of 72 atoms whose images lie 9.8 Å apart. There, at one mean-value k-point, away from Γ, VASP relaxed 27 defect structures with PBEsol, and then, with r²SCAN, the best at each charge that the defect held. A relaxation stops, often at its first step in the second functional, once it is predicted to gain under 4 meV more in the first or 8 meV in the second, and that gain is counted. One that runs out of steps may have up to 50 meV left. The size correction (after Kumagai and Oba) uses a static permittivity of 12.2 to 13.9 by axis.", "At a charge of 0 or above, the vacancy's holes can bond the anions around it in many ways. So further starting structures brought those anions together, or moved one towards the empty site. The most promising new structures, if any, were also relaxed in r²SCAN, and count where it finds them clearly lower. A still lower one isn't ruled out.", "The remaining notes are on the crystal's structure and ground state.", "The gap in r²SCAN is typically 20 to 30% too narrow, by our tests."], "caution": "Some of these results are doubtful; see the notes after them.", "values": {"host_band_gap_eV": 6.12, "stable_charges": [0, -1, -2], "transition_levels": [{"charges": "0/-1", "above_valence_band_eV": null, "below_conduction_band_eV": null}, {"charges": "-1/-2", "above_valence_band_eV": 1.41, "below_conduction_band_eV": 4.71, "kind": "hole localised at the defect"}], "formation_energy_with_fermi_level_at_valence_band_top_eV": {"+2": 4.95, "0": 3.97, "-1": 4.11, "-2": 5.52}, "formation_energy_with_fermi_level_in_mid_gap_eV": -0.6, "growth_for_these_energies": {"favours_the_defect": "most", "chemical_potentials_from_elements_at_0_K_eV": {"Ba": -5.08}, "in_equilibrium_with": ["O₂ gas at 1000 K and 1 bar", "solid SrF₂ from the Materials Project", "solid Sr₂Al₃O₆F (structure by analogy)", "solid BaSr₁₁Al₄O₁₆F₄ from the Materials Project"]}, "opposite_growth": {"chemical_potentials_from_elements_at_0_K_eV": {"Ba": 0.0}, "in_equilibrium_with": ["elemental Ba"], "adds_to_formation_energy_eV": 5.08}, "unpaired_electrons": {"0": 0, "-1": 1, "-2": 0}, "capture_of_a_carrier": {"charge_before": -1, "captures": "electron", "zero_phonon_line_eV": 4.71, "relaxation_energy_eV": 1.24, "mean_phonon_energy_meV": 58, "huang_rhys_factor": 21.5, "classical_barrier_to_nonradiative_capture_eV": 2.43, "emission_peak_if_radiative_eV": 3.47, "emission_width_at_300_K_eV": 0.7}}, "structure": {"cell": {"a": 6.901, "c": 11.206}, "sites": [["Ba", "4a", 0, 0, 0.25], ["Sr", "8h", 0.1688, 0.6688, 0], ["Al", "4b", 0, 0.5, 0.25], ["O", "16l", 0.1385, 0.6385, 0.3535], ["F", "4c", 0, 0, 0]], "relaxed_in": "r²SCAN", "starting_structure": "a calculated one from the Materials Cloud three-dimensional crystals database, as copied in the data set Massive Atomic Diversity"}, "ground_state": {"method": "r²SCAN", "program": "our DFT code", "energy_above_hull_meV_per_atom": 0, "magnetic_order": "none"}, "notes_on_the_results": {"notes": ["Aligned by the mean electrostatic potential, HSE06's valence-band top lies 0.78 eV below r²SCAN's, and its conduction-band bottom 0.18 eV above r²SCAN's, whose gap is 5.16 eV with the supercell's settings. Unless it is said below, a deep level stays put while those edges move, so its depth changes by that edge's shift.", "The level (0/−1) isn't settled, since if the localised hole comes out too deep, it comes out too near the valence band. The crossing (0/−2) doesn't depend on that, and lies 0.77 eV above the valence-band top. At the level (−1/−2) the hole is localised on a pair of O that were 2.67 Å apart. Its energy is taken from the orbital that it empties, in the distorted cell with that orbital filled, since r²SCAN would spread it out, and moves with the valence-band top from r²SCAN to HSE06. No positive state was found to be stable in the gap (though the crossing (+2/0) lies only 0.49 eV inside the valence band).", "At a charge of −2, its 2 nearest F (at first 2.80 Å away) move about 0.05 Å outwards, and its 8 nearest O (at first 2.91 Å away) move about 0.15 Å outwards. At a charge of 0, its 2 nearest F (at first 2.80 Å away) move about 0.05 Å outwards, and its 8 nearest O (at first 2.91 Å away) move by up to 0.2 Å outwards and 0.4 Å inwards, and two O have formed a bond of 1.52 Å. At a charge of −1 the defect has the localised hole. It is shared by two O, which close from 2.67 to 2.37 Å and hold 53% and 37% of its orbital.", "At a charge of −1 the defect can capture an electron from the conduction-band bottom, which frees 4.71 eV. The atoms then move, by 2.5 amu^½ Å in mass-weighted distance, and give 1.24 eV to phonons, so the emission peaks at 3.47 eV. Of that relaxation, 0.37 eV is the correction for the cell's size, mostly for the ions' polarisation beyond it. The motion and its forces are only those within the cell. By the forces that set off that motion, the phonons' mean energy is 58 meV, and so the Huang–Rhys factor is 21. That makes the band 0.63 eV wide at half its height in the cold, and 0.70 eV at 300 K. The two states' parabolas cross 2.4 eV up, which is the classical barrier to capture without light. Any error in HSE06's gap passes into these energies. Stiff modes rule the phonons' mean energy, so the Huang–Rhys factor is a lower bound. The electron is taken from its band's edge, though by this method it first traps itself in this crystal, by perhaps 0.17 eV, which would lower the zero-phonon line by as much. In our tests in GaN, this method's emission peaks were 0.15 to 0.9 eV too low.", "By this method a hole also traps itself in the perfect crystal, by 0.69 eV, so no more than the rest of its depth binds it to the defect.", "These numbers aren't settled, and are only for information. Counted from the valence-band top, the runs put the level (0/−1) at 0.13 eV.", "F₂ and O₂ are taken as no richer than at 1000 K and 1 bar, and all else is at 0 K. With the Fermi level less than 3.36 eV below the conduction-band bottom its energy is below zero, so it would form until it had pushed the Fermi level back.", "The charge −1 may not be stable, since its hole moves with a band edge that may lie far beyond HSE06's. HSE06 often makes so wide a gap too narrow, by a few tenths of an eV or, in the widest, by over 2 eV, so levels may lie further from one edge or both than is given, and one just inside the true gap may be missed. The edges' error also passes into the formation energies of charged states, and of those with a shallow or localised carrier."]}, "run_times": {"this_property": ["Our DFT code, r²SCAN single point (18 atoms, 32 k-points): 8 s on 4 vCPUs (AMD EPYC).", "Our DFT code, HSE06 single point with band energies (18 atoms, 3×3×3 k-mesh, bands at 2 k-points): 40 s on 16 vCPUs (AMD EPYC).", "Our DFT code, r²SCAN single point with band energies (18 atoms, 75 k-points, bands at 4 k-points): 9 s on 4 vCPUs (AMD EPYC).", "Our DFT code, r²SCAN DFPT Γ-point phonons, permittivity and Born charges with their ground state (18 atoms, 32 k-points, further k-points of its own for the field's response): 32 s on 16 vCPUs (AMD EPYC).", "pydefect, finite-size charge corrections, 26 runs: 2 to 3 s each on 4 vCPUs, summing to 64 s.", "Its runs, timed or not, include those on the perfect crystal, and any on an element, but not those behind its hull of competing phases."]}}